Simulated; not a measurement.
{"formula": "In5S4", "space_group": "Pa-3", "property": "band gap", "method": {"name": "HSE06, without phonons or spin–orbit coupling, but for the values that name the coupling", "program": "dft", "known_error": "In our tests on 27 semiconductors to which it gave under 1 eV, HSE06 missed the measured gap by 0.2 eV on average."}, "notes": ["HSE06's band edges were sought on its k-mesh, at points where the ground state's bands lie at or near their edges, and where its own levels pointed to a narrower gap. So a place that symmetry doesn't fix is usually taken from those bands, and is only rough.", "Coordinates of k are in the reciprocal axes of the conventional cell."], "caution": "The crystal's structure or ground state is in some doubt; see the notes after the results.", "structure": {"cell": {"a": 12.439}, "sites": [["In", "8c", 0.0789, 0.0789, 0.0789], ["In", "8c", 0.2199, 0.2199, 0.2199], ["In", "24d", 0.0334, 0.5792, 0.728], ["S", "8c", 0.4224, 0.4224, 0.4224], ["S", "24d", 0.0854, 0.7284, 0.169]], "relaxed_in": "r²SCAN+rVV10", "starting_structure": "a calculated one from the Materials Project"}, "values": {"band_gap_eV": 0.61, "gap_type": "indirect", "valence_top_at": "Γ", "conduction_bottom_at": "near k = (0.28, 0.28, 0.28)", "least_direct_gap_eV": 0.66, "least_direct_gap_at": "Γ", "band_gap_with_spin_orbit_eV": 0.58}, "ground_state": {"method": "r²SCAN+rVV10", "program": "dft", "energy_above_hull_meV_per_atom": 94, "band_gap_eV": 0.37, "magnetic_order": "none"}, "notes_on_the_results": {"notes": ["At their nearest, the two edges' k-points lie 0.24 Å⁻¹ apart.", "The gap with spin–orbit coupling is HSE06's, less the 0.03 eV that the coupling takes from the gap in r²SCAN on this structure.", "The remaining notes are on the crystal's structure and ground state.", "The crystal's relaxation moved far from the starting structure."]}, "run_times": {"this_property": ["HSE06 single point with band energies (72 atoms, 4 k-points, bands at 2 k-points): 3.9 min on 32 vCPUs (Intel Xeon).", "r²SCAN single point, 2 runs (72 atoms): 10 s (3×3×3 k-mesh) and 18 s (2×2×2 k-mesh) on 16 vCPUs.", "r²SCAN single point with band energies, 3 runs (72 atoms, 3×3×3 k-mesh): from 27 s (bands at 19 k-points) to 43 s (bands at 7 k-points) on 16 vCPUs, summing to 1.8 min.", "r²SCAN+SOC single point with band energies (72 atoms, 3×3×3 k-mesh, with a search for the band edges over many further k-points): 2.8 min on 16 vCPUs (Intel Xeon).", "Together these used 3.4 vCPU-hours.", "Of these, the runs added for a study of the band edges with spin–orbit coupling (methods run: r²SCAN, r²SCAN+SOC) used 81 vCPU-minutes.", "A calculation may also rest on runs that weren't added for it."]}}